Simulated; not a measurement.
{"step": "Ni(PF3)4* → Ni(PF3)3* + PF3*", "covered_by": "CH3*, 4 in the cell, or 2.4 a nm²", "face": "NiAl(110)", "about": "Part of a network of reactions for the thermal atomic layer deposition of NiAl on itself. The slab was cut from the crystal at rev-vdW-DF2's lattice (a = 2.881 Å), and is 6.2 Å thick, with its lowest 50% of atoms held and Al and Ni outermost. In rev-vdW-DF2 it had the lowest surface energy of 8 endings of 5 low-index faces that aren't polar, each in its smallest cell, at chemical potentials midway between those of the film's equilibria with its two neighbouring solids. In rev-vdW-DF2's tests of this slab with Cl, CO and an adatom, a finer k-mesh than the energies' moved an energy of adsorption by up to 0.02 eV (1.2%), a wider cell (where the site was the same) by 0.01 eV (1.1%), and more held layers by 0.04 eV (2.9%), where the percentages are of those energies' mean size.", "method": "Plane-wave PAW DFT in our DFT code. rev-vdW-DF2 made the structures and vibrations, from starts that learned potentials proposed, and r²SCAN+rVV10, optB88-vdW and RPBE are single points on those structures. optB88-vdW is close kin to rev-vdW-DF2, so their agreement shows little. RPBE has no dispersion, so it binds large fragments too weakly, to the slab and to each other. A star marks what is adsorbed. Energies are electronic, with no zero-point energy unless they say so. PET-MAD ran with D3 dispersion. The slab is Al56Ni56, with its lowest 56 atoms held, in a cell of 1.64 nm² by 27.5 Å, with a dipole correction. Its k-mesh is 2×2 shifted for structures and 3×3 for energies, which are extrapolated from a Gaussian smearing of 0.2 eV. Each energy had a search for lower electronic states. rev-vdW-DF2's also tested for a magnet, and the other methods have spin only where it found one. In a bond or a structure the slab's atoms are marked (s) and the layer's (l), and z is from the slab's highest atom under the layer alone. Atoms count as bonded within 1.22 times the sum of their covalent radii plus 0.1 Å, and hollows of different stacking aren't told apart. Wavenumbers are with the slab held still, so by the reduced mass the stretch of a bond to one of its atoms is too low, by up to about half where that atom is much the lighter. The layer is held still too, so the stretch of a heavy atom's bond to one of its light atoms can be several times too low. The layer's copies are spectators, and whatever the equation names is added to them. Every structure has that same count, which stay whole on the slab but are arranged anew, and its energy is taken against the layer alone, as its own search arranged it, which needn't be the lowest way. What is added can squeeze the spectators into the rest of a small cell, which can cost more than on a wide face at this coverage. Only a metal atom that is added, bare or in a complex, may bond to spectators, and not if one of its ligands is their like. Any other bond to one counts as another species, and so as another step. Whether such a layer would form, or last at a process's temperature, isn't tested here. Each reactant and product is at its lowest found, in a cell of its own with the whole layer. But Ni(PF3)4* was sought by landing the free molecule, so a lower form may lie behind a barrier. A path may pass through such a form, and the values still count from the given one.", "the_layer_alone_in_rev-vdW-DF2": {"copies_by_their_bonds": {"C to 1 Al": 2, "C to 1 Al and 1 Ni": 2}}, "search": "The learned potential PET-MAD began 18 scans and 40 guesses with the bonds half made, tried tops in 96 further arrangements of the spectators, and refined the lowest. DFT tried 2 of its lowest paths, and a lower one may exist. Moves between sites, of the spectators too, are taken to be faster than the step.", "known_errors": ["Against 15 barriers of small molecules on Ru, Rh, Ir and NiAl, derived from measurements (three are those of functionals that match molecular beams, one of them RPBE), the mean absolute error was 0.41 eV (46% of the mean size) in rev-vdW-DF2, 0.50 (55%) in r²SCAN+rVV10, 0.35 (39%) in optB88-vdW and 0.16 (18%) in RPBE. On average rev-vdW-DF2 put the 7 from the gas 0.56 eV (77%) too low, the 5 splittings on the surface 0.29 eV (31%) too low and the 3 recombinations 0.28 eV (22%) too high. In rev-vdW-DF2, 29 differences between them of over 0.2 eV (0.87 on average) were 58% off, and 86% had the right sign. So rev-vdW-DF2 missed our pass mark (0.2 eV and 25%, with differences under 50% off and 85% right in sign). RPBE met it. Trends between faces are barely tested. No measured case had a halogen, a precursor or a large ligand, or was on Mo or a silicide.", "In all 26 whole reactions that were checked against tabulated enthalpies (of metal halides, carbonyls and RuO₄), all four methods put the way from the gaseous precursor to the film too far uphill, by a mean 1.6 to 1.9 eV a molecule (47% to 57% of the mean size). Their spread doesn't show this error, and how it's shared among the steps is unknown.", "That check is of clean faces. Among spectators only two values were checked, water's binding among O on Ru and CO's barrier to burning among O on Rh (with 0.44 of a layer, against the measured 0.5), and the mean absolute error was 0.18 eV (20% of the mean size) in rev-vdW-DF2, 0.33 (37%) in r²SCAN+rVV10, 0.18 (21%) in optB88-vdW and 0.27 (30%) in RPBE. These are too few for a pass.", "A lower arrangement may exist. A fragment that is no step's reactant has seldom had such a start.", "Of 161 random states and tops on covered faces, a search twice as long from another seed found one lower by over 0.1 eV for 29 (18%), by 1.12 eV at most, and only a higher one for 25. It found one for 1 of the 2 that had none.", "In 14 random cases with no spin in the narrower cells, VASP's r²SCAN+rVV10 gave the saddles' heights over their two ends within 0.008 eV of this program's on average (1.0% of their mean size), and 0.04 eV at worst."], "outcome": "The top is a saddle that was converged on DFT's forces, with a negative curvature along its mode. DFT relaxations from its two sides gave the structures before and after it. Those could stop at 0.05 eV/Å, so either may be a shelf and no true minimum.", "top_above_the_reactants_eV": {"covered": {"rev-vdW-DF2": 1.24, "r²SCAN+rVV10": 1.47, "optB88-vdW": 1.14, "RPBE": 1.57, "range": "0.43 eV, 32% of their mean size (0.33 eV without RPBE)"}, "clean": {"rev-vdW-DF2": 1.29, "r²SCAN+rVV10": 1.52, "optB88-vdW": 1.2, "RPBE": 1.47}}, "top_above_the_free_molecule_eV": {"covered": {"rev-vdW-DF2": 0.74, "r²SCAN+rVV10": 0.83, "optB88-vdW": 0.47, "RPBE": 1.81, "range": "1.34 eV, 139% of their mean size (0.36 eV without RPBE)", "signs": "agree"}, "clean": {"rev-vdW-DF2": 0.84, "r²SCAN+rVV10": 1.01, "optB88-vdW": 0.57, "RPBE": 1.66}}, "rise_of_the_top_from_the_clean_face_eV": {"rev-vdW-DF2": -0.1, "r²SCAN+rVV10": -0.18, "optB88-vdW": -0.1, "RPBE": 0.15, "range": "0.33 eV, 249% of their mean size (0.08 eV without RPBE)", "signs": "differ, but only by RPBE's"}, "rates": {"about": "By transition-state theory, at kT/h over the highest in free energy of the top and the two sides, with no tunnelling, diffusion or count of equivalent paths. Where two fragments meet, a constant is per site, and is to be multiplied by both coverages. The adsorbate's atoms vibrate harmonically on a rigid slab, with imaginary modes and those under 50 cm⁻¹ raised to that, which understates the entropy of what is loosely bound. They leave out the layer's own vibrations and the entropy of its arrangements. The products apart have no energy here, so no rise to them is counted.", "°C": [200, 300, 400], "forward": {"rev-vdW-DF2_zero_point_change_to_the_top_eV": -0.06, "rev-vdW-DF2_prefactor_over_the_top_at_300_°C_per_s": "1.5e+13", "log10_rate_constant_per_s": {"rev-vdW-DF2": [0.5, 2.8, 4.4], "r²SCAN+rVV10": [-2.0, 0.7, 2.6], "optB88-vdW": [1.6, 3.7, 5.2], "RPBE": [-2.9, -0.1, 1.9], "range": [4.5, 3.8, 3.3], "range_without_RPBE": [3.6, 3.0, 2.6]}}, "from_the_gas": {"about": "Of an ideal gas that is trapped at every collision, and then either leaves or takes this step, on 15 sites a nm². It assumes a free way to where the path begins, which may be a ready hole in the layer, so the real chance may be orders of magnitude lower.", "collisions_per_site_and_s_at_10_Pa": [4000.0, 3600.0, 3300.0], "log10_chance_per_collision_if_the_way_in_is_free": {"rev-vdW-DF2": [-11.9, -10.3, -9.2], "r²SCAN+rVV10": [-12.8, -11.1, -9.8], "optB88-vdW": [-9.0, -7.9, -7.2], "RPBE": [-23.2, -19.7, -17.2], "range": [14.2, 11.8, 10.0], "range_without_RPBE": [3.8, 3.2, 2.6]}}}, "in_rev-vdW-DF2": {"apart": {"Ni(PF3)4*": "it lies clear of the slab"}, "along_the_path": {"before": {"eV_against_the_top_on_the_structures_mesh": -1.21, "parting_Ni1–P7_Å": 2.1, "bonded": "it lies clear of the slab"}, "top": {"eV_against_the_top_on_the_structures_mesh": 0.0, "parting_Ni1–P7_Å": 3.03, "bonded": "no bond to the slab"}, "after": {"eV_against_the_top_on_the_structures_mesh": -1.62, "parting_Ni1–P7_Å": 6.61, "bonded": "Ni to 1 Al and 2 Ni"}}, "at_the_top": {"bonds_to_the_slab_Å": "none, and the nearest contact is 2.99 Å", "own_bonds_Å": {"Ni1–P3": 2.1, "F2–P3": 1.59, "P3–F4": 1.58, "P3–F5": 1.59, "F6–P7": 1.6, "P7–F8": 1.6, "P7–F9": 1.6, "Ni1–P11": 2.09, "F10–P11": 1.59, "P11–F12": 1.58, "P11–F13": 1.59, "Ni1–P15": 2.09, "F14–P15": 1.59, "P15–F16": 1.58, "P15–F17": 1.58}, "bader_charge_e": -0.25, "bader_charges_e": {"Ni1": 0.08, "F2": -0.82, "P3": 2.31, "F4": -0.79, "F5": -0.82, "F6": -0.82, "P7": 2.29, "F8": -0.8, "F9": -0.79, "F10": -0.8, "P11": 2.32, "F12": -0.79, "F13": -0.8, "F14": -0.8, "P15": 2.34, "F16": -0.79, "F17": -0.79}, "work_function_eV": {"the_layer_alone": 4.51, "with_it": 4.84}, "wavenumbers_cm-1": "59i 7 10 18 23 25 30 35 42 47 47 52 55 66 76 78 90 116 146 155 160 192 198 202 254 286 306 311 326 337 339 343 351 355 363 448 474 478 494 740 767 773 777 784 792 800 803 817 822 834 865", "to_the_nearest_spectators_Å": ["F2–H(l) 2.68", "F10–H(l) 2.69", "F8–H(l) 2.75"], "structure_Å": "Ni1 0.00 0.00 3.84; F2 2.13 -2.34 2.98; P3 0.68 -1.96 3.51; F4 0.80 -2.69 4.91; F5 -0.14 -3.11 2.78; F6 -1.40 4.18 2.73; P7 -0.58 2.91 3.26; F8 0.82 3.65 3.46; F9 -1.11 3.06 4.76; F10 -2.84 -1.40 3.98; P11 -2.03 -0.07 4.31; F12 -2.44 0.02 5.83; F13 -3.10 0.95 3.73; F14 2.78 1.43 4.57; P15 1.43 0.81 5.13; F16 2.07 -0.25 6.10; F17 1.13 1.92 6.22; H(l) 4.19 -0.70 2.50; H(l) -4.65 -1.60 2.00; H(l) 2.97 2.77 1.97"}}, "notes": ["In RPBE the reactant lies above the free molecule at this structure, so barriers and rates from that state mean little there."], "run_times": ["a search for a fragment's layers with the learned potential PET-MAD (208 atoms): 7,229 s on 16 vCPUs (AMD EPYC).", "anneals by molecular dynamics, and relaxations with a learned potential, and not DFT (128 atoms): 159 s on one shared H100.", "relaxations with a learned potential, and not DFT (128 atoms): 1 s on one shared H100.", "rev-vdW-DF2 relaxation of a slab in our DFT code, 4 runs (128 atoms): 137 to 263 s each on 16 vCPUs (AMD EPYC, Intel Xeon).", "rev-vdW-DF2 single point on a slab in our DFT code, with a search for lower electronic states, 4 runs (128 to 145 atoms): 50 to 606 s each on 16 vCPUs (AMD EPYC).", "a search for a fragment's poses with the learned potential PET-MAD (129 atoms): 762 s on 16 vCPUs (AMD EPYC).", "a search for a step's saddles with the learned potential PET-MAD, 2 runs (129 to 145 atoms): 6,511 to 7,786 s each on 16 vCPUs (AMD EPYC, Intel Xeon).", "a search for a fragment's poses among spectators with the learned potential PET-MAD (145 atoms): 829 s on 16 vCPUs (AMD EPYC).", "rev-vdW-DF2 search for a saddle and its ends in our DFT code, with the learned potential PET-MAD choosing the steps (145 atoms): 8,664 s on 16 vCPUs (Intel Xeon).", "r²SCAN+rVV10 single point on a slab in our DFT code, with a search for lower electronic states, 2 runs (128 to 145 atoms): 764 to 806 s each on 16 vCPUs (Intel Xeon).", "optB88-vdW single point on a slab in our DFT code, with a search for lower electronic states, 2 runs (128 to 145 atoms): 102 to 268 s each on 16 vCPUs (AMD EPYC, Intel Xeon).", "RPBE single point on a slab in our DFT code, with a search for lower electronic states, 2 runs (128 to 145 atoms): 132 to 166 s each on 16 vCPUs (Intel Xeon).", "rev-vdW-DF2 force constants of an adsorbate by finite differences in our DFT code, 3 runs (145 atoms): 1,043 to 4,307 s each on 16 vCPUs (AMD EPYC, Intel Xeon)."]}